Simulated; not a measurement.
{"property": "core-level binding energies and their shifts (XPS)", "surface": "amorphous HfO₂ with 6.7 OH per nm²", "species": "HfBr4 (hafnium tetrabromide), adsorbed whole. Its Hf is bonded to 2 O of the surface; 1 of its Br is bonded to 1 Hf of the surface. It accepts 2 hydrogen bonds.", "structure_from": "r²SCAN+rVV10 in our DFT code relaxed it, after a search with a learned potential. It's the lowest structure found in which the adsorbate stays whole, and its reactions, which may lead lower, weren't searched for. In that functional it lies at -2.87 eV from the clean slab and the free adsorbate.", "series": ["Core levels after adsorption of compounds of Hf on amorphous HfO₂ with 6.7 OH per nm², changing the ligands", "Core levels after adsorption of HfBr4 on hydroxylated amorphous oxides, changing the oxide"], "slab": "The slab was cut from a glass that the learned potential PET-MAD-S 1.6 quenched from the melt, and that r²SCAN+rVV10 relaxed to zero stress. Its lower part is held, and carries three split water molecules. That potential placed the water, and annealed the slab, and r²SCAN+rVV10 then chose among several forms. Here its cell has 63 O, 29 Hf, 14 H and 4 Br in all, on 1.19 nm², which makes 0.84 of the added species per nm². This is one patch of 1.2 nm² of one glass, whose sites differ from each other and from other patches'.", "definition": "A binding energy is the energy that takes one electron out of that atom's core shell, with the other electrons relaxed and the nuclei held, as in the main line of an X-ray photoelectron spectrum (XPS). It counts from the clean face's vacuum level, with the substrate's own lines held where they are on the clean face, as spectra are aligned in practice. A measured spectrum counts from the sample's Fermi level, and so lies several eV lower, so it's the distances between the lines here, the substrate's included, that compare with one. A shift is this line less the other, so that a positive one is a higher binding energy. Its initial-state part is the change in the depth of the shell's Kohn–Sham level without a hole, and its final-state part is the rest, which is negative where the hole is better screened. Satellites, multiplets and vibrations are left out.", "method": "Plane-wave PAW DFT in VASP 6.6.1, in r²SCAN, HSE06 and PBEsol, all on that one structure, with a cutoff of 450 eV, real-space projectors, Gaussian smearing of 0.05 eV, the Γ point, and the Coulomb kernel cut off across the vacuum. The PAW files are O, Hf_sv_GW, H and Br_GW. Each energy is the difference of two self-consistent total energies, with and without the hole (ΔSCF). The hole is spherical and has no spin, and the rest of the core is frozen. The runs have no spin. The electron leaves the slab. Our own classical correction turns the thin slab, with a hole in every cell, into a thick solid with one hole. It treats the hole as a charge in a layered dielectric (after Komsa and Pasquarello, Phys. Rev. Lett. 110, 095505, 2013), whose permittivity is the slab's own answer to a field in r²SCAN. With a hole the bands' fillings are held, with few or no empty bands, so VASP's warnings of too few bands and of their order are expected. The energy is minimised until a step gains under 3 meV, or for at most 16 steps (twice, if those still gain over 30), in PBEsol from the ground state's orbitals, and then in each other functional from the last one's. That aims at the state which grows out of the ground state, though where the hole pulls an empty level down, electrons can drift into it. Charges are Bader's, from critic2, and count the hole's own. They're only a rough guide to a shift, since a hole makes its atom's basin swell, and the border between two atoms of one element moves easily. So a species' gain of Bader electrons overstates what the hole draws from the slab, most of all where its atom is bonded to the surface. A bond here is a distance within about 0.4 Å of the sum of two covalent radii.", "scale": "The calculation gives only differences, so each functional is made to match one measured line of each element, which no shift depends on: Hf 4f7/2 at 14.2 eV from the Fermi level in hafnium (as given by the X-Ray Data Booklet), with HSE06 made to match r²SCAN on HfCl4 gas instead; Br 3d5/2 at 77.36 eV in HBr gas (as given by Beach, 1985); O 1s at 539.9 eV in H2O gas (as given by Ozaki et al., 2016). ", "known_errors": "Our lab check was on OH, water and small molecules on oxides, half of them on TiO₂. r²SCAN missed 14 measured shifts between two lines of one element in one sample by 0.30 eV on average, or 11% of their mean size (HSE06 by 0.31 eV and PBEsol by 0.29 eV), and by 1.1 at most, and had the right sign in 14 of the 14 of 0.2 eV or more. It missed 4 distances between lines of unlike elements by 0.34 eV on average, or 0.16% (HSE06 by 0.26 eV and PBEsol by 0.53 eV), and by 0.5 at most. That met our own marks. It had no case like this one, with such a species on this sort of substrate, so these values' errors may be larger. A transition metal's own line in a compound is less sure: r²SCAN missed 6 measured shifts of Ti, Cr, Fe and Co between gases by 0.45 eV on average, or 18% (HSE06 by 0.30 eV). The scale of Hf is set in a metallic crystal, and carries over to other materials less well. On such scales r²SCAN's binding energies of gases were off from measurements by -0.1 to +0.1 eV for Sn, -1.2 to -0.3 eV for Ti, -1.1 to -0.3 eV for Cr, +0.3 to +0.4 eV for Fe and +0.2 to +0.9 eV for Co (at most 0.3%), and no other element was tested. A distance between such a line and another element's has that error too, and shifts between like compounds should be surer. On the molecules by which we chose the PAW files, r²SCAN's shifts differed on average from those of all-electron PySCF, whose whole core relaxes, by 0.04 eV for Hf (2%; 3 molecules; 0.25 eV in the final-state part alone), 0.08 eV for Br (3%; 4 molecules; 0.01 eV in the final-state part alone) and 0.03 eV for O (2%; 8 molecules; 0.05 eV in the final-state part alone). In tests on a few insulators and semiconductors, a line moved by 0.03 eV on average and 0.16 at most with the holes twice as far apart, at the same coverage (21 holes, in PBEsol); by 0.03 eV on average and 0.10 at most with a thicker slab (9 holes, in PBEsol); by 0.01 eV on average and 0.08 at most with a finer k-mesh (15 holes, in PBEsol); by 0.03 eV on average and 0.13 at most with a cutoff of 600 eV and exact projectors (9 holes, in r²SCAN). Between our thin slabs of one compound, the distance of the substrate's own lines from each other varies by up to about 0.4 eV (0.7 in SrTiO₃). No shift of a surface species from a free molecule was checked against measurements, and such a one also has the error of the face's vacuum level. The lines are for this coverage, and include the field of the species in the other cells. In three PBEsol tests outside metals, a quarter of the coverage moved a line by 0.14 to 0.37 eV, or 14 to 27% of the species' change to the vacuum level. A line also depends on its structure: bonds 0.02 Å shorter moved one molecule's Hf 4f by 0.22 eV.", "substrate": {"about": "Its own lines are of a hole on one atom near the clean slab's middle, which is only 6 Å under its outermost atoms, moved by their initial-state shifts to the mean of that element's atoms there.", "binding_energy_eV": {"Hf 4f7/2": {"r²SCAN": 20.53, "HSE06": 20.5, "PBEsol": 20.19}, "O 1s": {"r²SCAN": 534.35, "HSE06": 534.35, "PBEsol": 534.51}}, "standard_deviation_of_those_atoms'_levels_in_r²SCAN_eV": {"Hf": 0.2, "O": 0.3}, "electronic_permittivity_in_the_slab's_middle_in_r²SCAN": 4.4, "change_of_the_vacuum_level_from_the_clean_face's_in_r²SCAN_eV": 1.49}, "lines": [{"line": "Hf 4f7/2", "atom": "Hf1", "which_is": "Hf in HfBr4, bonded to 4 Br, and to 2 O of the surface", "atoms_like_it_with_itself": 1, "bond_lengths_ang": {"Br": [2.52, 2.59, 2.59, 2.66], "surface O": [2.13, 2.14]}, "height_over_the_clean_face's_outermost_heavy_atom_ang": 0.5, "binding_energy_eV": {"r²SCAN": 21.62, "HSE06": 21.66, "PBEsol": 21.17}, "shifts": [{"from": "the substrate's own line", "eV": {"r²SCAN": 1.09, "HSE06": 1.16, "PBEsol": 0.98}, "initial-state_part_in_r²SCAN_eV": 1.15, "final-state_part_in_r²SCAN_eV": -0.06}, {"from": "free HfBr4's Hf bonded to 4 Br", "eV": {"r²SCAN": -2.26, "HSE06": -2.22, "PBEsol": -2.33}, "initial-state_part_in_r²SCAN_eV": -1.35, "final-state_part_in_r²SCAN_eV": -0.91}], "in_r²SCAN": {"bader_charge_without_and_with_the_hole_e": [2.41, 2.37], "species'_gain_of_bader_electrons_with_the_hole": 0.27, "correction_for_the_hole's_images_already_included_eV": 3.02}}, {"line": "Br 3d5/2", "atom": "Br2", "which_is": "Br in HfBr4, bonded to Hf, and to Hf of the surface", "atoms_like_it_with_itself": 1, "bond_lengths_ang": {"Hf": [2.66], "surface Hf": [2.97]}, "height_over_the_clean_face's_outermost_heavy_atom_ang": -0.4, "binding_energy_eV": {"r²SCAN": 73.31, "HSE06": 73.36, "PBEsol": 73.31}, "shifts": [{"from": "free HfBr4's Br bonded to Hf", "eV": {"r²SCAN": -2.87, "HSE06": -2.85, "PBEsol": -2.87}, "initial-state_part_in_r²SCAN_eV": -1.76, "final-state_part_in_r²SCAN_eV": -1.11}], "in_r²SCAN": {"bader_charge_without_and_with_the_hole_e": [-0.64, 0.06], "species'_gain_of_bader_electrons_with_the_hole": 0.15, "correction_for_the_hole's_images_already_included_eV": 2.89}}, {"line": "Br 3d5/2", "atom": "Br3", "which_is": "Br in HfBr4, bonded to Hf", "atoms_like_it_with_itself": 3, "bond_lengths_ang": {"Hf": [2.59]}, "hydrogen_bonds": ["accepted from O, 2.43 Å from the H"], "height_over_the_clean_face's_outermost_heavy_atom_ang": 0.7, "binding_energy_eV": {"r²SCAN": 73.22, "HSE06": 73.26, "PBEsol": 73.24}, "shifts": [{"from": "free HfBr4's Br bonded to Hf", "eV": {"r²SCAN": -2.96, "HSE06": -2.94, "PBEsol": -2.95}, "initial-state_part_in_r²SCAN_eV": -1.99, "final-state_part_in_r²SCAN_eV": -0.97}], "in_r²SCAN": {"bader_charge_without_and_with_the_hole_e": [-0.64, 0.08], "species'_gain_of_bader_electrons_with_the_hole": 0.15, "range_of_the_like_atoms'_initial-state_shifts_from_this_one_eV": [-0.09, 0.18], "correction_for_the_hole's_images_already_included_eV": 3.01}}, {"line": "Hf 4f7/2", "atom": "Hf4", "which_is": "surface Hf bonded to 6 O, and to Br of the species", "atoms_like_it_with_itself": 1, "bond_lengths_ang": {"O": [2.04, 2.05, 2.11, 2.14, 2.19, 2.22], "species Br": [2.97]}, "height_over_the_clean_face's_outermost_heavy_atom_ang": -3.1, "binding_energy_eV": {"r²SCAN": 21.02, "HSE06": 21.02, "PBEsol": 20.62}, "shifts": [{"from": "the substrate's own line", "eV": {"r²SCAN": 0.49, "HSE06": 0.52, "PBEsol": 0.43}, "initial-state_part_in_r²SCAN_eV": 0.5, "final-state_part_in_r²SCAN_eV": -0.01}], "in_r²SCAN": {"bader_charge_without_and_with_the_hole_e": [2.64, 2.77], "correction_for_the_hole's_images_already_included_eV": 2.62}}, {"line": "O 1s", "atom": "O5", "which_is": "surface O bonded to H and Hf, and to Hf of the species", "atoms_like_it_with_itself": 2, "bond_lengths_ang": {"H": [0.97], "Hf": [2.16], "species Hf": [2.14]}, "height_over_the_clean_face's_outermost_heavy_atom_ang": 0.0, "binding_energy_eV": {"r²SCAN": 536.52, "HSE06": 536.53, "PBEsol": 536.48}, "shifts": [{"from": "the substrate's own line", "eV": {"r²SCAN": 2.18, "HSE06": 2.18, "PBEsol": 1.97}, "initial-state_part_in_r²SCAN_eV": 1.12, "final-state_part_in_r²SCAN_eV": 1.06}], "in_r²SCAN": {"bader_charge_without_and_with_the_hole_e": [-1.33, -0.82], "correction_for_the_hole's_images_already_included_eV": 2.93}}], "agreement_of_the_functionals": {"shifts_whose_sign_they_agree_on": 6, "shifts_whose_sign_they_disagree_on": 0, "their_mean_span": "0.11 eV, or 5% of the shifts' mean size"}, "clean_face's_top_atoms'_binding_energies_in_r²SCAN_eV": ["O bonded to H and 2 Hf, 2.6 Å deep: 535.39", "O bonded to H and 2 Hf, 1.3 Å deep: 536.52", "Hf bonded to 6 O, 3.3 Å deep: 20.79", "O bonded to H and Hf, 1.5 Å deep: 535.20", "Hf bonded to 7 O, 3.3 Å deep: 20.74", "O bonded to 3 Hf, 3.4 Å deep: 534.43", "O bonded to 4 Hf, 3.5 Å deep: 533.94", "O bonded to 4 Hf, 3.2 Å deep: 534.44"], "structure": {"about": "In Å, with z along the outward normal. The atoms with lines are numbered, and the rest of the species and the slab's nearest atoms follow.", "cell_ang": [[11.045, 0.0, 0.0], [-0.301, 10.819, 0.0], [0.0, 0.0, 26.0]], "atoms": ["Hf1 0.00 0.00 0.00", "Br2 1.88 -1.66 -0.89", "Br3 1.63 2.00 0.21", "Hf4 1.12 -0.57 -3.55", "O5 -1.30 -1.64 -0.43", "Br 0.17 -0.87 2.36", "Br -2.08 1.51 0.30", "H -1.29 -2.21 0.35", "O 0.46 -0.35 -5.46", "O 3.15 -0.35 -3.41", "O -0.48 -1.90 -3.16", "O -0.08 0.44 -2.08", "Hf -2.16 -2.49 -2.22", "O 1.95 -2.49 -4.18", "O 1.57 1.54 -4.05", "H -3.16 -0.15 -1.05", "H 0.17 3.22 -1.30", "H -0.55 -2.34 -4.10", "O -3.34 -0.73 -1.81", "H -0.37 1.33 -2.30", "H -0.37 -4.13 -0.89", "O -1.18 -4.28 -1.38", "H -3.60 3.32 -1.41", "Hf 3.91 -2.05 -4.38", "O -0.03 3.67 -2.14", "Hf 1.06 1.49 -6.18", "Hf 3.84 1.41 -4.19", "O -3.19 3.51 -2.26", "O -0.56 -2.96 -5.36", "O -3.94 -3.60 -1.71", "O 3.08 0.92 -6.15"]}, "run_times": ["the ground state of a slab in VASP, in PBEsol and then r²SCAN and then HSE06, with its answer to a field (110 atoms): 2,333 s on 16 vCPUs (Intel Xeon).", "a core hole of a slab in VASP, in PBEsol and then r²SCAN and then HSE06, 5 runs (110 atoms): 1,714 to 2,179 s each on 16 vCPUs (AMD EPYC, Intel Xeon)."]}